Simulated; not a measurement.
{"material": "amorphous SiO₂/largely crystalline HfO₂ with an oxide layer of 50% Pm and 50% Sm, at 10.9×10¹⁴ cations/cm²", "family": "thinner and thicker dipole layers between amorphous silica and largely crystalline hafnia", "design": {"dopant": "Pm", "codopant": "Sm", "share": 50, "cations": 12}, "added_cations_1e14_per_cm2": {"Pm": 5.44, "Sm": 5.44}, "method": "Learned potentials made this structure. NEP89 quenched the two films, and PET-MAD relaxed them, and then, with every mass set to 25 u, melted the middle of the stack at 5000 K, held it at 3200 K for 4.5 ps, cooled it to 1400 K in 9 ps and then to 100 K, and relaxed it. r²SCAN in our DFT code at 500 eV (PAW, Γ point, dipole correction) then relaxed it for up to 12 steps, towards 0.12 eV/Å. Atoms tagged 0 stayed where the potentials put them, and those tagged 2 moved as one body. The undoped stacks' and crystalline oxides' values were calculated beforehand in our DFT code, with the same PAW files. A threshold shift is the vacuum step of a blank, which is the same stack with a layer of HfO₂, less this stack's. The learned potential is poor for open 4f shells, so it melted La in place of Pm, and only the DFT relaxation tells the two apart. There Pm is trivalent, with its 4f electrons held in the core, so their levels are left out of the gap. The learned potential is poor for open 4f shells, so it melted Y in place of Sm, and only the DFT relaxation tells the two apart. There Sm is trivalent, with its 4f electrons held in the core, so their levels are left out of the gap. The blank's layer has as many cations as this one. What HSE06 adds to the blank is taken from a blank with eight. No cell was tested for whether bonds still join the silica to the hafnia.", "check_against_measurements": "At this dose the method failed its check. With La, Al and Y, mean shifts from the blank were 0.37 V off, where predicting no shift gives 0.29, though the three came out in the measured order. From the stack with no layer, which wasn't the check's zero, they were 0.20 V off. The measured values were interpolated or scaled from other doses, and the other elements and quantities are unchecked at this one. No measured shift was compared for Pm. No measured shift was compared for Sm.", "limits": "There is no silicon channel, gate metal or fixed charge, and the layer was put at the interface by hand. The potentials have no explicit long-range electrostatics. PET-MAD's energies favour large dipoles more than r²SCAN's do, so it probably exaggerates differences between layers. The slab's free faces can set its gap. The melt's height is fixed by an assumed volume for each oxide, which the added thickness mostly repeats.", "note": "This is one small glass. Its step scatters from glass to glass by 0.6 to 1.2 V, depending on the layer, so only the mean of many is a prediction. A state's shares are as our DFT code divides it among the atoms, and another division would give other shares.", "caution": "Some of these results are doubtful; see the notes after them.", "zero_of_the_shifts": "The blank only adds HfO₂ to HfO₂, which should shift nothing, yet its vacuum step lies 0.41 ± 0.05 V from that of the stack with no layer, for an unknown cause. So the zero of these shifts is unsure by about that much, and those from the blank were mostly more negative than the measured ones.", "threshold_shift_of_all_cells_V": {"mean": -0.766, "standard_error": 0.071, "cells": 128, "mean_from_the_stack_with_no_layer": -0.356}, "r2SCAN": {"vacuum_step_hafnia_less_silica_eV": -1.95, "slab_gap_eV": 3.531, "highest_filled_state_shares": {"O": 0.95, "Si": 0.02, "Hf": 0.01, "Sm": 0.02, "Pm": 0.01}, "lowest_empty_state_shares": {"O": 0.39, "Si": 0.0, "Hf": 0.61, "Sm": 0.0, "Pm": 0.0}, "threshold_shift_V": 0.399, "largest_force_left_eV_per_angstrom": 0.086, "dopants": {"Pm": {"effective_coordination_number": 5.39, "oxygen_bond_angstrom": 2.367, "share_of_its_oxygens_on_Si": 0.58, "share_of_its_oxygens_on_Hf": 0.23}, "Sm": {"effective_coordination_number": 5.38, "oxygen_bond_angstrom": 2.328, "share_of_its_oxygens_on_Si": 0.62, "share_of_its_oxygens_on_Hf": 0.27}}, "Si_O_Si_bridges": 38, "oxygens_on_one_Si": 20, "O_O_bonds": 0}, "structure_from_the_learned_potentials": {"cell_angstrom": [10.5, 10.5, 31.0], "elements": "O Si Si O O O Si O O O O Si O Si Si O Si Si O O O Si Si O O O O O O O O O Si O O O Si Si O O O Si O O O O Si O Si O Si O O O O Si O O Si Si O O Si Si O O Si O Si O O O Hf O O Hf O O Hf O O O Hf Hf Hf O O Hf O O Hf O O Hf O O O Hf O O O O O O Hf Hf O O O O O O O O O O O Hf Hf O O O O O O Hf Hf O O Hf O O Hf Hf Hf O O O O Hf O Hf Hf Hf Sm O Sm Sm O O O O O Pm Pm O O Sm Pm O O Sm O Sm O O O Pm O Pm O O Pm O", "tags": "110111100111101011111011101101111001010000000011000001100111110010010000122122112221122122111222111111122111211212221221112122122211222221111221111111111111111111111111111111", "positions_angstrom": [[1.46, 2.493, 9.805], [1.642, 7.916, 9.559], [0.545, 3.571, 9.068], [9.633, 0.712, 13.566], [0.035, 4.636, 10.203], [8.522, 3.144, 12.567], [4.568, 2.141, 11.94], [4.433, 6.752, 5.481], [5.133, 9.379, 5.977], [8.894, 9.344, 10.902], [4.875, 5.55, 9.714], [9.979, 6.076, 10.757], [6.337, 10.031, 13.178], [8.955, 9.348, 7.117], [5.664, 8.382, 17.054], [5.259, 4.156, 5.537], [3.667, 2.571, 16.326], [5.432, 9.101, 12.246], [4.004, 1.418, 13.286], [4.792, 1.31, 10.519], [6.545, 4.971, 12.842], [8.358, 6.497, 8.371], [2.341, 9.547, 11.904], [6.133, 2.428, 12.372], [0.894, 2.699, 12.458], [4.256, 7.725, 7.918], [8.618, 6.395, 9.946], [9.879, 6.128, 12.343], [6.817, 6.023, 8.295], [1.992, 0.629, 11.644], [3.788, 9.262, 12.593], [3.824, 3.54, 11.692], [5.82, 0.288, 9.766], [9.848, 2.943, 8.093], [9.446, 10.3, 8.331], [5.914, 9.734, 16.253], [4.066, 5.213, 5.915], [0.897, 1.758, 11.157], [5.896, 3.523, 7.947], [5.955, 1.586, 6.022], [10.474, 4.151, 5.804], [6.244, 3.152, 6.401], [1.408, 8.662, 8.154], [2.59, 8.597, 5.914], [10.284, 9.016, 6.192], [8.441, 7.936, 7.691], [7.075, 3.688, 11.994], [9.982, 1.159, 10.602], [6.064, 0.06, 6.635], [7.864, 3.404, 6.215], [1.165, 8.214, 6.621], [2.559, 4.74, 5.467], [1.379, 4.453, 7.97], [7.402, 0.723, 9.792], [1.15, 9.074, 12.86], [1.242, 4.994, 6.419], [0.971, 6.608, 6.45], [2.576, 6.558, 9.593], [8.938, 2.153, 13.869], [8.93, 0.096, 9.908], [5.625, 9.387, 10.62], [6.88, 4.087, 10.36], [9.262, 3.897, 6.879], [3.867, 6.323, 8.708], [2.469, 8.945, 10.427], [5.434, 0.229, 8.135], [4.122, 8.143, 6.32], [0.348, 7.362, 10.265], [6.134, 4.733, 9.008], [9.126, 5.378, 7.521], [7.634, 10.082, 6.478], [3.843, 5.244, 7.514], [3.627, 2.608, 20.058], [5.465, 7.87, 23.716], [5.464, 0.094, 23.523], [0.244, 2.483, 19.497], [8.964, 7.87, 23.715], [7.216, 5.384, 25.477], [0.319, 7.838, 20.054], [10.157, 3.961, 18.21], [8.967, 0.093, 23.523], [0.214, 2.943, 25.527], [8.964, 4.091, 25.104], [8.99, 5.263, 21.417], [6.968, 2.497, 19.903], [3.714, 5.384, 25.478], [8.963, 2.619, 23.715], [3.824, 7.854, 20.098], [3.714, 8.192, 25.53], [7.214, 2.942, 25.533], [9.09, 0.187, 21.411], [0.28, 1.295, 21.853], [7.014, 7.864, 17.914], [8.966, 9.34, 25.106], [0.215, 8.192, 25.529], [0.215, 0.135, 25.48], [2.117, 9.04, 19.778], [1.847, 5.1, 21.328], [3.807, 6.546, 21.784], [0.232, 9.308, 21.456], [7.342, 4.017, 21.211], [7.162, 1.007, 21.82], [7.177, 6.556, 21.801], [0.214, 5.385, 25.478], [1.965, 4.09, 25.104], [7.24, 7.647, 19.932], [3.626, 4.016, 21.587], [5.326, 1.258, 19.853], [7.214, 0.133, 25.48], [3.692, 1.316, 21.854], [0.779, 5.927, 15.99], [8.966, 5.344, 23.52], [5.278, 3.837, 19.713], [1.965, 0.093, 23.523], [5.465, 5.344, 23.522], [5.465, 2.619, 23.717], [8.891, 1.663, 19.962], [5.465, 4.091, 25.104], [7.214, 6.755, 24.004], [8.471, 9.134, 20.35], [3.662, 9.261, 21.649], [0.207, 6.51, 21.87], [1.965, 2.618, 23.715], [0.005, 4.02, 21.185], [3.715, 2.943, 25.53], [3.714, 1.504, 24.006], [5.389, 5.16, 21.328], [7.215, 8.192, 25.532], [1.964, 5.344, 23.521], [1.965, 9.34, 25.105], [9.042, 6.502, 19.771], [5.711, 8.883, 20.389], [0.214, 6.754, 24.003], [5.466, 9.34, 25.106], [0.213, 1.504, 24.005], [1.964, 7.87, 23.713], [3.714, 0.134, 25.481], [1.756, 9.425, 15.646], [3.612, 0.996, 15.943], [1.956, 10.413, 21.412], [10.003, 3.032, 14.786], [7.214, 1.504, 24.006], [3.714, 6.755, 24.004], [5.302, 0.012, 21.455], [5.739, 0.891, 14.789], [5.727, 7.545, 12.638], [9.446, 9.104, 12.938], [6.946, 6.573, 14.348], [8.662, 7.808, 14.613], [5.452, 6.394, 19.707], [3.529, 5.62, 17.19], [0.362, 1.434, 17.82], [5.454, 7.123, 15.951], [9.344, 7.129, 16.747], [4.255, 5.677, 12.122], [3.429, 2.721, 17.94], [4.292, 8.41, 18.021], [1.758, 4.49, 17.455], [1.754, 1.013, 14.287], [7.704, 1.998, 14.931], [2.725, 6.029, 13.706], [5.565, 4.871, 17.435], [2.315, 3.215, 15.628], [8.705, 3.353, 16.628], [5.092, 3.228, 15.952], [1.953, 6.53, 19.887], [7.159, 3.13, 18.091], [1.947, 10.3, 17.706], [1.963, 3.812, 19.685], [0.773, 4.743, 13.706], [0.105, 8.379, 18.18], [7.704, 5.295, 16.183], [2.845, 7.302, 15.623], [2.026, 1.226, 19.869]]}, "structure_after_r2SCAN": {"cell_angstrom": [10.5, 10.5, 31.0], "elements": "O Si Si O O O Si O O O O Si O Si Si O Si Si O O O Si Si O O O O O O O O O Si O O O Si Si O O O Si O O O O Si O Si O Si O O O O Si O O Si Si O O Si Si O O Si O Si O O O Hf O O Hf O O Hf O O O Hf Hf Hf O O Hf O O Hf O O Hf O O O Hf O O O O O O Hf Hf O O O O O O O O O O O Hf Hf O O O O O O Hf Hf O O Hf O O Hf Hf Hf O O O O Hf O Hf Hf Hf Sm O Sm Sm O O O O O Pm Pm O O Sm Pm O O Sm O Sm O O O Pm O Pm O O Pm O", "tags": "110111100111101011111011101101111001010000000011000001100111110010010000122122112221122122111222111111122111211212221221112122122211222221111221111111111111111111111111111111", "positions_angstrom": [[1.443, 2.445, 9.768], [1.654, 7.941, 9.567], [0.545, 3.571, 9.068], [9.777, 0.967, 13.517], [0.056, 4.661, 10.198], [8.486, 3.204, 12.378], [4.487, 2.279, 11.765], [4.433, 6.752, 5.481], [5.133, 9.379, 5.977], [8.874, 9.39, 10.864], [4.888, 5.57, 9.709], [9.963, 6.099, 10.736], [6.296, 10.058, 13.116], [8.955, 9.348, 7.117], [5.454, 8.803, 16.694], [5.259, 4.156, 5.537], [3.523, 3.03, 16.0], [5.363, 9.19, 12.16], [3.846, 1.553, 13.069], [4.751, 1.439, 10.383], [6.475, 5.037, 12.721], [8.358, 6.497, 8.371], [2.286, 9.511, 11.928], [6.039, 2.509, 12.309], [0.895, 2.848, 12.331], [4.256, 7.725, 7.918], [8.602, 6.406, 9.944], [9.792, 6.154, 12.315], [6.817, 6.023, 8.295], [1.708, 0.547, 11.746], [3.748, 9.38, 12.622], [3.766, 3.663, 11.488], [5.796, 0.377, 9.721], [9.848, 2.943, 8.093], [9.446, 10.3, 8.331], [5.814, 10.235, 16.142], [4.066, 5.213, 5.915], [0.806, 1.791, 11.124], [5.896, 3.523, 7.947], [5.955, 1.586, 6.022], [10.474, 4.151, 5.804], [6.244, 3.152, 6.401], [1.408, 8.662, 8.154], [2.59, 8.597, 5.914], [10.284, 9.016, 6.192], [8.441, 7.936, 7.691], [7.026, 3.745, 11.914], [9.88, 1.25, 10.574], [6.064, 0.06, 6.635], [7.864, 3.404, 6.215], [1.165, 8.214, 6.621], [2.559, 4.74, 5.467], [1.379, 4.453, 7.97], [7.377, 0.79, 9.764], [1.227, 8.755, 12.846], [1.242, 4.994, 6.419], [0.971, 6.608, 6.45], [2.605, 6.592, 9.626], [8.984, 2.373, 13.723], [8.886, 0.139, 9.872], [5.533, 9.508, 10.562], [6.896, 4.073, 10.296], [9.262, 3.897, 6.879], [3.867, 6.323, 8.708], [2.46, 9.015, 10.415], [5.434, 0.229, 8.135], [4.122, 8.143, 6.32], [0.356, 7.369, 10.256], [6.134, 4.733, 9.008], [9.126, 5.378, 7.521], [7.634, 10.082, 6.478], [3.843, 5.244, 7.514], [3.432, 3.228, 19.673], [5.227, 8.545, 23.268], [5.226, 0.768, 23.074], [0.053, 3.151, 19.248], [8.726, 8.545, 23.266], [6.978, 6.059, 25.029], [0.074, 8.478, 19.644], [9.895, 4.7, 18.06], [8.729, 0.768, 23.075], [-0.024, 3.618, 25.079], [8.726, 4.766, 24.656], [8.785, 5.888, 20.973], [6.723, 3.053, 19.557], [3.476, 6.059, 25.029], [8.724, 3.294, 23.266], [3.579, 8.456, 19.617], [3.476, 8.867, 25.081], [6.976, 3.617, 25.084], [8.849, 0.812, 20.965], [0.064, 1.971, 21.364], [6.788, 8.19, 17.523], [8.728, 10.015, 24.658], [-0.023, 8.867, 25.081], [-0.023, 0.81, 25.032], [1.849, 9.671, 19.315], [1.677, 5.776, 20.922], [3.53, 7.172, 21.366], [-0.002, 9.982, 21.015], [7.169, 4.653, 20.795], [6.918, 1.638, 21.381], [6.966, 7.195, 21.381], [-0.025, 6.06, 25.029], [1.727, 4.765, 24.656], [6.999, 8.25, 19.516], [3.428, 4.648, 21.204], [5.065, 1.84, 19.451], [6.976, 0.808, 25.032], [3.437, 1.948, 21.429], [0.595, 6.406, 15.544], [8.728, 6.019, 23.072], [5.112, 4.42, 19.395], [1.727, 0.768, 23.074], [5.227, 6.019, 23.073], [5.227, 3.294, 23.269], [8.672, 2.288, 19.553], [5.227, 4.766, 24.656], [6.976, 7.43, 23.556], [8.226, 9.759, 19.931], [3.403, 9.894, 21.181], [-0.019, 7.19, 21.435], [1.727, 3.294, 23.266], [-0.167, 4.672, 20.88], [3.477, 3.618, 25.082], [3.476, 2.179, 23.557], [5.185, 5.787, 20.935], [6.977, 8.867, 25.083], [1.726, 6.019, 23.073], [1.727, 10.015, 24.657], [8.824, 7.132, 19.342], [5.486, 9.483, 19.98], [-0.024, 7.429, 23.555], [5.227, 10.016, 24.658], [-0.025, 2.179, 23.556], [1.726, 8.546, 23.265], [3.476, 0.809, 25.032], [1.563, 9.918, 15.32], [3.328, 1.434, 15.899], [1.736, 11.06, 20.942], [9.958, 3.384, 14.58], [6.976, 2.18, 23.558], [3.476, 7.43, 23.555], [5.052, 0.604, 21.017], [5.673, 1.236, 14.567], [5.603, 7.605, 12.359], [9.528, 9.288, 12.952], [6.892, 6.848, 14.117], [8.607, 8.086, 14.602], [5.195, 6.987, 19.342], [3.302, 6.258, 16.71], [0.041, 2.194, 17.456], [5.213, 7.663, 15.51], [9.186, 7.284, 16.596], [4.288, 5.721, 12.015], [3.428, 3.526, 17.564], [4.092, 8.863, 17.659], [1.588, 5.036, 17.066], [1.736, 1.432, 14.09], [7.738, 2.176, 14.751], [2.69, 6.217, 13.413], [5.345, 5.311, 17.062], [2.182, 3.631, 15.236], [8.648, 3.552, 16.485], [4.918, 3.605, 15.444], [1.715, 7.155, 19.434], [6.815, 3.44, 17.696], [1.375, 10.787, 17.321], [1.773, 4.418, 19.349], [0.807, 4.946, 13.507], [-0.212, 8.987, 17.77], [7.546, 5.644, 16.016], [2.601, 7.782, 15.048], [1.83, 1.842, 19.366]]}, "notes_on_the_results": {"known_limit": "Where our DFT code holds a lanthanide's 4f shell in the core, it uses pslibrary's PAW files with an added f projector. That projector was set by agreement with VASP, so a repeat in VASP isn't wholly independent. "}, "run_times": ["melt and quench of 2 cells with the learned potential PET-MAD, 64 runs (174 atoms): 3,325 to 5,804 s each on 4 vCPUs (AMD EPYC, Intel Xeon).", "r²SCAN relaxation in our DFT code, 128 runs (174 atoms): 193 to 1,130 s each on 16 vCPUs (AMD EPYC, Intel Xeon).", "HSE06 single point in our DFT code, 4 runs (174 atoms): 570 to 1,102 s each on 16 vCPUs (AMD EPYC, Intel Xeon)."]}